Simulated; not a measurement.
{"formula": "Ca8RhZn2", "space_group": "C2/m", "property": "electric field gradients and quadrupole couplings", "method": {"name": "r²SCAN", "program": "dft", "known_error": "In our tests on 74 crystals, 83 quadrupole couplings of various elements lay typically 10% from the measured ones, and within 25% four times in five, though small ones can be far off."}, "notes": ["The gradients are for atoms at rest. Vzz is the tensor's principal value of largest size. A coupling is the size of eQVzz/h, for the isotope's tabulated quadrupole moment Q (Stone, IAEA, INDC(NDS)-0833, 2021). A site's number counts its element's sites in the structure's order."], "caution": "Some of these results are doubtful; see the notes after them.", "values": {"sites": {"Ca1": {"Vzz_1e21_V_per_m2": -1.92, "asymmetry": 0.47, "isotope": "43Ca", "quadrupole_coupling_size_MHz": 1.9, "highest_NQR_line_MHz": 0.397}, "Ca2": {"Vzz_1e21_V_per_m2": -1.45, "asymmetry": 0.32, "isotope": "43Ca", "quadrupole_coupling_size_MHz": 1.43, "highest_NQR_line_MHz": 0.304}, "Ca3": {"Vzz_1e21_V_per_m2": 0.5, "asymmetry": 0.51, "isotope": "43Ca", "quadrupole_coupling_size_MHz": 0.496, "highest_NQR_line_MHz": 0.103}, "Ca4": {"Vzz_1e21_V_per_m2": 1.26, "asymmetry": 0.46, "isotope": "43Ca", "quadrupole_coupling_size_MHz": 1.25, "highest_NQR_line_MHz": 0.261}, "Rh": {"Vzz_1e21_V_per_m2": 3.17, "asymmetry": 0.92}, "Zn": {"Vzz_1e21_V_per_m2": -2.73, "asymmetry": 0.59, "Vzz_axis": "along b", "isotope": "67Zn", "quadrupole_coupling_size_MHz": 8.04, "highest_NQR_line_MHz": 2.28}}}, "structure": {"cell": {"a": 18.513, "b": 5.372, "c": 7.071, "beta": 108.02}, "sites": [["Ca", "4i", 0.0902, 0, 0.4159], ["Ca", "4i", 0.1556, 0, 0.9601], ["Ca", "4i", 0.2919, 0, 0.692], ["Ca", "4i", 0.4707, 0, 0.1991], ["Rh", "2a", 0, 0, 0], ["Zn", "4i", 0.3154, 0, 0.2825]], "relaxed_in": "r²SCAN", "starting_structure": "a calculated one from the Alexandria database"}, "ground_state": {"method": "r²SCAN", "program": "dft", "energy_above_hull_meV_per_atom": 57, "magnetic_order": "none"}, "notes_on_the_results": {"notes": ["At Ca1, Ca2, Ca3, Ca4 and Rh, a coarser mesh of k-points may change the gradient by up to a quarter, or by 0.04 × 10²¹ V/m² where it is small.", "Where the asymmetry is near 1, Vzz's sign and axis say little."]}, "run_times": {"this_property": ["r²SCAN single point with electric field gradients, 2 runs (11 atoms): 10 s (315 k-points) and 21 s (576 k-points) on 16 vCPUs (AMD EPYC)."]}}